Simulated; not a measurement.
{"formula": "K2TlUS4", "space_group": "P2/m", "property": "altermagnetism and spin splitting", "method": {"name": "r²SCAN+rVV10", "program": "dft", "known_error": "Its classing of a given order agreed with a second analysis for all 137 antiferromagnets in our tests, so it is as sure as the calculated order and structure."}, "notes": ["The values leave out spin–orbit coupling.", "The remaining notes are on the crystal's structure and ground state.", "A partly filled 5f shell has several states in r²SCAN, and a calculation can end in one that is up to 0.1 eV per atom above the lowest, with another gap and another ranking of the magnetic orders.", "The moments on uranium are the spins alone, without the orbital moment, which opposes the spin and is usually as large or larger. The real moments on uranium, and their order, may be quite different, or they may vanish.", "r²SCAN puts the filled 5f levels of uranium too high and the empty ones too low, so the real gap may be much wider than r²SCAN's.", "With spin–orbit coupling a gap in r²SCAN+rVV10 is usually too narrow, so it needn't be nearer the real one than the gap without.", "r²SCAN+rVV10 can choose the wrong magnetic order, or give one to a crystal that really has none."], "structure": {"cell": {"a": 7.44, "b": 4.142, "c": 7.662, "beta": 108.72}, "sites": [["K", "1a", 0, 0, 0], ["K", "1f", 0, 0.5, 0.5], ["Tl", "1e", 0.5, 0.5, 0], ["U", "1g", 0.5, 0, 0.5], ["S", "2m", 0.2952, 0, 0.7065], ["S", "2n", 0.2971, 0.5, 0.2973]], "relaxed_in": "r²SCAN+rVV10", "starting_structure": "a calculated one from the Alexandria database"}, "values": {"is_altermagnet": false, "largest_spin_moment_within_a_sphere_μB": 1.2}, "ground_state": {"method": "r²SCAN+rVV10", "program": "dft", "energy_above_hull_meV_per_atom": 26, "magnetic_order": "antiferromagnetic"}, "notes_on_the_results": {"notes": ["In the calculated order, spins are opposed in all of the U–U pairs at 4.14 Å. The real crystal's pattern can be another.", "It isn't an altermagnet, since a translation takes one spin's atoms to the other's, which makes the two spins' bands the same at every k-point. None of the orders that were searched is one."]}}